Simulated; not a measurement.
{"formula": "Cr5Te2Se6", "space_group": "C2/m", "property": "electric field gradients and quadrupole couplings", "method": {"name": "r²SCAN", "program": "dft", "known_error": "In our tests on 74 crystals, none a known magnet or with a U, 83 quadrupole couplings lay typically 10% from the measured ones, but small ones can be far off, and in four salts with nearly degenerate d orbitals Fe's Mössbauer splittings were mostly 1.6 to 3 times too large."}, "notes": ["The gradients are for atoms at rest. Vzz is the tensor's principal value of largest size. A coupling is the size of eQVzz/h, for the isotope's tabulated quadrupole moment Q (Stone, IAEA, INDC(NDS)-0833, 2021). A site's number counts its element's sites in the structure's order.", "Spin–orbit coupling is left out, which can move the gradients at and beside Te. In our tests it moved some heavy elements' by next to nothing, and Bi's in Bi₂Se₃ by over half.", "The gradients are those of the magnetic state, whose order, uneven filling of the orbitals or slight distortion can give a site a gradient or an asymmetry that the structure's symmetry forbids. Where it makes a site's atoms differ, the largest is given. An NQR line leaves out the hyperfine field of that order, which would split it.", "The remaining notes are on the crystal's structure and ground state.", "Without a U, r²SCAN can turn an insulating sulfide or selenide with moments into a metal, as r²SCAN did GaV₄S₈ in our tests, though most such metals had no gap in HSE06 either.", "r²SCAN can give a metal moments that are too large, or that the real one lacks, and can choose the wrong order.", "r²SCAN's large moments on Cr made several metals' volumes over 5% too large in our tests."], "caution": "Some of these results are doubtful; see the notes after them.", "values": {"sites": {"Cr1": {"Vzz_1e21_V_per_m2": -1.14, "asymmetry": 0.24, "Vzz_axis": "at 48° to its shortest bond (to Se)", "isotope": "53Cr", "quadrupole_coupling_size_MHz": 4.14, "highest_NQR_line_MHz": 2.09}, "Cr2": {"Vzz_1e21_V_per_m2": 1.01, "asymmetry": 0.71, "Vzz_axis": "at 22° to its shortest bond (to Se)", "isotope": "53Cr", "quadrupole_coupling_size_MHz": 3.66, "highest_NQR_line_MHz": 1.97}, "Cr3": {"Vzz_1e21_V_per_m2": -1.28, "asymmetry": 0.36, "Vzz_axis": "along its bonds to Se and Te", "isotope": "53Cr", "quadrupole_coupling_size_MHz": 4.63, "highest_NQR_line_MHz": 2.37}, "Te": {"Vzz_1e21_V_per_m2": 11.5, "asymmetry": 0.72}, "Se1": {"Vzz_1e21_V_per_m2": 7.16, "asymmetry": 0.83}, "Se2": {"Vzz_1e21_V_per_m2": 6.28, "asymmetry": 0.26}}}, "structure": {"cell": {"a": 11.835, "b": 7.356, "c": 8.718, "beta": 132.57}, "sites": [["Cr", "2a", 0, 0, 0], ["Cr", "4h", 0, 0.2576, 0.5], ["Cr", "4i", 0.2643, 0, 0.0014], ["Te", "4i", 0.4388, 0, 0.6637], ["Se", "4i", 0.0243, 0, 0.3219], ["Se", "8j", 0.2154, 0.2377, 0.1654]], "relaxed_in": "r²SCAN", "starting_structure": "a calculated one from the Open Quantum Materials Database"}, "ground_state": {"method": "r²SCAN", "program": "dft", "energy_above_hull_meV_per_atom": 40, "magnetic_order": "ferromagnetic"}, "notes_on_the_results": {"notes": ["By Löwdin's projections, Cr1's d orbitals hold 4.73 electrons, and dxy + dx²−y² − (dxz + dyz)/2 − dz² is −0.05, with z along the axis of Vzz; Cr2's d orbitals hold 4.82 electrons, and dxy + dx²−y² − (dxz + dyz)/2 − dz² is +0.08, with z along the axis of Vzz; Cr3's d orbitals hold 4.81 electrons, and dxy + dx²−y² − (dxz + dyz)/2 − dz² is −0.07, with z along the axis of Vzz. These counts move charge from anions to cations, so they compare only between sites with like neighbours, and to about 0.03 electron. A positive imbalance makes Vzz more positive, but uneven p orbitals, which aren't counted, often outweigh it.", "At Te, Se1 and Se2, a coarser mesh of k-points may change the gradient by up to a quarter, or by 0.04 × 10²¹ V/m² where it is small.", "Where the asymmetry is near 1, Vzz's sign and axis say little.", "The remaining notes are on the crystal's structure and ground state.", "Another structure of this formula, one from OQMD in space group C2/m too but with its atoms arranged differently, lies 19 meV per atom below the crystal."]}, "run_times": {"this_property": ["r²SCAN single point with electric field gradients, 2 runs (13 atoms, spin-polarised): 93 s (7×7×7 k-mesh) and 2.3 min (672 k-points) on 16 vCPUs (Intel Xeon).", "r²SCAN single point (13 atoms, 360 k-points, spin-polarised): 90 s on 16 vCPUs (Intel Xeon).", "Together these used 85 vCPU-minutes."]}}